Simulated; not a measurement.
{"formula": "CaGa2Se2S2", "space_group": "Cccm", "property": "lattice thermal conductivity", "of": {"temperature_K": 600}, "method": {"name": "the phonons' Boltzmann equation with three-phonon, four-phonon and isotope scattering, and wave-like tunnelling between branches, on forces from r²SCAN", "program": "The DFT code, phono3py 4.13 and FourPhonon 1.3, with our own scripts for the force constants", "known_error": "In our tests near 300 K, some in PBEsol, crystals that were too anharmonic for this method or had imaginary modes came out at 0.3 to 4 times the measured value."}, "notes": ["Se and S are ordered here on sites with like surroundings, over which a real sample may mix them at random. The conductivity is the ordered model's. Scattering by disorder is left out, so the disordered alloy's may be several times lower, above all where it mixes unlike masses.", "Wavevectors q are in the reciprocal axes of the conventional cell.", "The remaining notes are on the crystal's structure and ground state.", "The gap in r²SCAN is typically 20 to 30% too narrow, by our tests."], "caution": "Some of these results are doubtful; see the notes after them.", "structure": {"cell": {"a": 6.151, "b": 10.513, "c": 10.366}, "sites": [["Ca", "4a", 0, 0, 0.25], ["Ga", "8l", 0.0088, 0.2627, 0], ["Se", "8l", 0.2326, 0.9226, 0], ["S", "8k", 0.25, 0.25, 0.168]], "relaxed_in": "r²SCAN", "starting_structure": "a calculated one, made by putting other elements into a structure from the Materials Project or the Crystallography Open Database and relaxing it with the learned potential PET-OMat"}, "values": {"conductivity_W_per_m_K": null}, "ground_state": {"method": "r²SCAN", "program": "dft", "energy_above_hull_meV_per_atom": 27, "magnetic_order": "none"}, "notes_on_the_results": {"notes": ["The conductivity isn't settled, since at 600 K the calculated widths of its phonons are on average 8.7% of their frequencies, and we trust this perturbation theory only up to 8%. Without four-phonon scattering, whose calculated rates are unsure once they are so high, the mean width would be 5.6%. The fitted force constants give no imaginary phonon.", "The solution itself came to 0.76 W/(m K), as a mean over directions. That and the figures below may be far off, and count as no values. In our tests, crystals that were too anharmonic mostly came out at 0.4 to 0.9 times their measured conductivities, but CuI at 4 times. The force constants were fitted to the forces in 100 randomly displaced supercells, with Born charges found by perturbation theory with r²SCAN.", "By direction, the solution came to 1.24 W/(m K) along a, 0.56 along b and 0.48 along c.", "The heat capacity is 1.70 MJ/(m³ K). In displacements as large as classical thermal motion's, the cubic forces are 24% of the harmonic ones. The strongest bonds set that figure, which says little of a loosely held atom. Over all the modes, most of which carry little heat, the phonons' widths are on average 8.7% of their frequencies, and would be 5.6% without four-phonon scattering. Four-phonon collisions make 32% of the scattering of those that carry the heat.", "Half of the heat is carried by phonons below 57 cm⁻¹, and nine tenths below 257, in a spectrum that reaches 381. Half is carried by free paths of over 2.4 nm, in modes that hold 2.6% of the heat capacity. Half is carried by phonons that are faster than 2.1 km/s, and half by those that live longer than 1.2 ps. These medians follow whichever modes still carry the heat, so more scattering can raise them. Those figures are of the mean over directions. In the worst one, half of the heat is carried by modes that hold 0.30% of the heat capacity, and the carriers' velocities have a median component that way of 1.9 km/s, and their lifetimes a median of 1.9 ps. In the best, those are 2.6%, 1.8 km/s and 1.0 ps.", "By frequency, in steps of 50 cm⁻¹ from zero, the shares of the heat are 42, 24, 13, 4, 5, 5 and 5%, with 2% above 350. By branch, counted from the lowest at each wavevector, the first 6 carry 12, 21, 14, 6, 5 and 2%, and the other 36 together 41%.", "These are the 8 modes with the largest shares of the heat on this mesh of 550 wavevectors, each with its number of equivalent wavevectors, its frequency, speed and lifetime, and their joint share: branch 3 at q = (1/11, 0, 0), ×2, 27 cm⁻¹, 5.3 km/s, 10 ps, 3.4%; branch 2 at q = (1/11, 0, 1/5), ×4, 24 cm⁻¹, 2.9 km/s, 13 ps, 2.9%; branch 2 at q = (1/11, 1/5, 0), ×4, 22 cm⁻¹, 2.7 km/s, 13 ps, 2.5%; branch 3 at q = (0, 0, 1/5), ×2, 27 cm⁻¹, 4.0 km/s, 6.8 ps, 1.9%; branch 2 at q = (1/11, 1/5, 1/5), ×8, 26 cm⁻¹, 2.8 km/s, 4.6 ps, 1.8%; branch 3 at q = (0, 1/5, 0), ×2, 25 cm⁻¹, 3.8 km/s, 5.7 ps, 1.4%; branch 2 at q = (1/11, 0, 0), ×2, 13 cm⁻¹, 2.6 km/s, 15 ps, 1.2%; branch 1 at q = (1/11, 0, 0), ×2, 10 cm⁻¹, 2.1 km/s, 21 ps, 1.1%. The modes nearest Γ also stand for the longer waves that the mesh misses, so their shares, and those of the lowest frequencies, depend on the mesh. The four-phonon rates are sampled at random, so the lifetime and share of a mode that is scattered mostly that way can be far off.", "It would be 40% higher without four-phonon scattering, the same with one isotope of each element, and 1% lower by relaxation times, which treat every collision as resisting the flow. Tunnelling between modes gives 29% of it, or 0.22 W/(m K), which is left out of the shares of the heat above. Our own correction for the longest sound waves, which phono3py's mesh samples poorly, gives 6% of the conductivity. In grains of 100 nm, whose walls scatter every phonon, it is 0.72 W/(m K), or 95% as much. That includes 0.22 W/(m K) of tunnelling, which was calculated again with the walls' scattering added to the modes' widths. Of the heat in those grains, tunnelling aside, half is carried below 62 cm⁻¹ and nine tenths below 263, and the lowest three branches carry 43%. With tunnelling, the conductivity within such a grain is 1.17 W/(m K) along a, 0.53 along b and 0.45 along c. Tunnelling isn't calculated again for the mean values without four-phonon scattering and with one isotope of each element, but is held at 0.22 W/(m K).", "By the fitted force constants, the lowest optical mode at Γ is 30 cm⁻¹, moving the atoms mostly along b, with 42% of its kinetic energy on Se, 36% on Ga and 15% on S; and the lowest mode of the waves that double the cell, at q = (0, 0, 1/2), is 17 cm⁻¹, moving the atoms mostly along b, with 40% of its kinetic energy on Se, 34% on Ga, 15% on S and 11% on Ca. Under 40 cm⁻¹ the fit can be off by tens of cm⁻¹, and can hide a weak instability. A mode can be low because its atoms are heavy, so these shares needn't show which atom is held most loosely.", "At 600 K its phonons are strongly damped. Heat then also shifts their frequencies, which is left out, and can change the value by a third or more.", "A separate calculation of its harmonic spectrum, by frozen waves, found no imaginary mode at its own wavevectors."]}, "run_times": {"this_property": ["Drawing of randomly displaced supercells: 2 s on 4 vCPUs (AMD EPYC).", "r²SCAN single point, 102 runs: from 9 s (42 atoms, 12 k-points) to 36 s (70 atoms, 12 k-points) on 16 vCPUs (AMD EPYC), summing to 28 min.", "r²SCAN single point, 2 runs (42 atoms, 6 k-points): 28 to 33 s each on 4 vCPUs (AMD EPYC).", "r²SCAN DFPT permittivity and Born charges with their ground state (14 atoms, 48 k-points, further k-points of its own for the field's response): 23 s on 16 vCPUs (AMD EPYC).", "phono3py and FourPhonon, phonon Boltzmann transport with three-phonon scattering and randomly sampled four-phonon processes, after a fit of force constants to given forces (14 atoms, 550 three-phonon q-points): 3.3 min on 16 vCPUs (AMD EPYC).", "Together these used 8.6 vCPU-hours."]}}